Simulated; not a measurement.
{"formula": "Li2SiSe3", "space_group": "Cmc2_1", "property": "spin–orbit splittings at the band edges", "method": {"name": "r²SCAN with spin–orbit coupling", "program": "dft", "known_error": "In our tests on 11 semiconductors with no atom heavier than tellurium, r²SCAN's split-off energies were typically 5% under the measured ones (in Carrier and Wei, arXiv:cond-mat/0403409), while its gaps are usually too narrow, and its spin splittings have had only one test against measurement (Sakano et al., arXiv:1205.3005)."}, "notes": ["The bands, and so the gap, were made self-consistent with spin–orbit coupling, with no atom moved.", "Coordinates of k are in the reciprocal axes of the conventional cell.", "The remaining notes are on the crystal's structure and ground state.", "The gap in r²SCAN is typically 20 to 30% too narrow, by our tests."], "values": {"r²SCAN_gap_without_the_coupling_eV": 2.73, "r²SCAN_gap_with_the_coupling_eV": 2.72, "valence_top_at": "near k = (0, 0, 0.46)", "conduction_bottom_at": "near k = (1, 0.32, 0.32)", "valence_spin_splitting_meV": 0, "conduction_spin_splitting_meV": 13}, "structure": {"cell": {"a": 12.222, "b": 7.115, "c": 6.362}, "sites": [["Li", "8b", 0.1649, 0.1526, 0], ["Si", "4a", 0, 0.3371, 0.4847], ["Se", "4a", 0, 0.3544, 0.8587], ["Se", "8b", 0.154, 0.1924, 0.3948]], "relaxed_in": "r²SCAN", "starting_structure": "a calculated one, made by putting other elements into a structure from the Materials Project or the Crystallography Open Database and relaxing it with the learned potential PET-OMat"}, "ground_state": {"method": "r²SCAN", "program": "dft", "energy_above_hull_meV_per_atom": 9, "magnetic_order": "none"}, "notes_on_the_results": {"notes": ["Without the coupling, neither edge is a threefold level that lies clear of the other bands, so no split-off energy is given.", "Spins at the valence edge: the band's two branches lie within 1 meV of each other. The edge lies 0.041 Å⁻¹ from the zone-boundary point k = (0, 0, 0.5), where time reversal makes them meet, and 6.3 meV higher than the band there. That is more than the splitting, so the edge has been moved by something else, and no linear coefficient describes it.", "Spins at the conduction edge: the band's two branches lie 13 meV apart, with their spins along [1 0 0]. The edge is a valley away from the k-points at which time reversal makes them meet, so it has no linear coefficient.", "The remaining notes are on the crystal's structure and ground state.", "An estimate puts this formula's other structure higher. It rests on a stored DFT result in the DFT code's r²SCAN+rVV10, shifted by a fit to the scale of the DFT code's r²SCAN. Only the shift depends on a structure that a learned potential relaxed."]}, "run_times": {"this_property": ["r²SCAN+SOC single point with band energies (12 atoms, 36 k-points, with a search for the band edges over many further k-points): 59 s on 16 vCPUs (Intel Xeon)."]}}